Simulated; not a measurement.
{"formula": "HgCd7Te8", "space_group": "F-43m", "property": "surface energy and band edges", "of": {"face": "(1 1 1)", "terminations": ["HgCd3, with 4 Te at 0.94 Å beneath it as cut", "4 Te, with 4 Cd at 0.94 Å beneath it as cut"]}, "method": {"name": "r²SCAN+rVV10 on a slab", "program": "dft"}, "notes": ["The cut breaks 4.1 Cd–Te (2.82 Å) and 1.4 Hg–Te (2.83 Å) bonds per nm², for the two new faces together.", "The slab's two sides differ, so its energy and stress are their means, and any pair of numbers is in the order of the terminations.", "The slab is bare and stoichiometric. A learned potential (PET-OMat) chose its cut.", "The values leave out spin–orbit coupling.", "The remaining notes are on the crystal's structure and ground state.", "Without spin–orbit coupling, a narrow gap in r²SCAN+rVV10 of a compound of Sb, Te, Hg or Tl can be too wide as well as too narrow.", "With spin–orbit coupling a gap in r²SCAN+rVV10 is usually too narrow, so it needn't be nearer the real one than the gap without."], "caution": "Some of these results are doubtful; see the notes after them.", "values": {"mean_surface_energy_J_per_m2": null, "ionisation_energy_eV": null, "electron_affinity_eV": null}, "structure": {"cell": {"a": 13.037}, "sites": [["Hg", "4a", 0, 0, 0], ["Cd", "4b", 0.5, 0.5, 0.5], ["Cd", "24g", 0.0003, 0.25, 0.25], ["Te", "16e", 0.375, 0.375, 0.375], ["Te", "16e", 0.8747, 0.8747, 0.8747]], "relaxed_in": "r²SCAN+rVV10", "starting_structure": "an ordered model of a disordered alloy, made by putting other elements into a structure from the Materials Project or the Crystallography Open Database and relaxing it with the learned potential PET-OMat", "slab": {"atoms": 48, "thickness_A": 22.6, "surface_cell": {"a": 9.22, "b": 9.22, "gamma": 120.0}}}, "ground_state": {"method": "r²SCAN+rVV10", "program": "dft", "energy_above_hull_meV_per_atom": 2, "magnetic_order": "none"}, "notes_on_the_results": {"notes": ["As cut, the slab seems to have an electric field inside, from a polar cut or from charge that passes between its sides, and it wasn't relaxed. Another termination of this face needn't have one. Such a field tilts a slab's levels, and makes its energy depend on its thickness. So its figures are unreliable, and none is given as a value.", "The remaining notes are on the crystal's structure and ground state.", "The ground state's band edges weren't searched for again with spin–orbit coupling, so its gap with that may be too wide."], "on_the_method": {"known_error": "None applies, since it gives no value."}}, "run_times": {"this_property": ["The learned potential PET-OMat, first guess at the structure, which DFT may not use (16 atoms): 9 s on 4 vCPUs (AMD EPYC).", "The learned potential PET-OMat, screening and relaxations of candidate slabs, 4 runs (at most 128 atoms): from 37 s (1 face) to 3.0 min (7 faces) on 16 vCPUs, summing to 6.2 min.", "r²SCAN+rVV10 single point, 17 runs: from 26 s (32 atoms, 16 k-points, cell with vacuum) to 8.0 min (96 atoms, 18 k-points, cell with vacuum) on 16 vCPUs (AMD EPYC), summing to 41 min.", "r²SCAN+rVV10 single point, 5 runs: from 41 s (32 atoms, 4 k-points, cell with vacuum) to 80 s (16 atoms, 96 k-points) on 4 vCPUs (AMD EPYC), summing to 5.6 min.", "r²SCAN+rVV10 relaxation in a fixed cell, 6 runs (cell with vacuum): from 38 s (32 atoms, 9 k-points, 7 steps) to 4.6 min (80 atoms, 6 k-points, 7 steps) on 16 vCPUs (AMD EPYC), summing to 14 min.", "r²SCAN+rVV10 single point with band energies, 3 runs (cell with vacuum): from 68 s (48 atoms, 16 k-points, bands at 8 k-points) to 5.9 min (80 atoms, 12 k-points, bands at 12 k-points) on 16 vCPUs (AMD EPYC), summing to 12 min.", "r²SCAN+rVV10 single point with band energies, 2 runs (16 atoms, bands at 1 k-point): 14 s (3×3×3 k-mesh) and 19 s (4×4×4 k-mesh) on 4 vCPUs (AMD EPYC).", "HSE06 single point (16 atoms, 3×3×3 k-mesh): 31 s on 16 vCPUs (AMD EPYC).", "HSE06 single point, 2 runs (48 atoms, 4 k-points, cell with vacuum): 63 min to 2.3 h each on 32 vCPUs.", "HSE06 single point (32 atoms, 4 k-points, cell with vacuum): 24 min on 16 vCPUs (AMD EPYC).", "Together these used 135 vCPU-hours.", "These runs were for 6 cuts of its faces together."]}}